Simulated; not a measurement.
{"formula": "RbFeMo2O8", "space_group": "P-3m1", "property": "the electronic and static permittivities, Born charges and optical vibrations at Γ", "method": {"name": "the dielectric response, starting from the crystal as relaxed in B3LYP", "program": "our DFT code", "as_run": ["Our DFT code calculated the response to a field and the vibrations at Γ by perturbation theory in B3LYP, for the relaxed crystal, in its magnetic order and averaged over that order's domains. The force constants come from a coarser k-mesh than usual, on which soft polar vibrations come out too soft."], "in_general": "Perturbation theory gives the electronic permittivity and, except in most magnets, the Born charges. Where it can't take the ground state's functional, another stands in. Harmonic vibrations give the ions' part. Against measurements, r²SCAN's electronic permittivity was typically 5% off (HSE06's 2%), at worst 31% high or 66% low, and the top frequency 3%. Across 120 crystals, r²SCAN's static permittivity was typically 4% off below 20, and 21% above. Our DFT code gives the electrons' response and force constants. A repeat uses VASP. Our own scripts take slopes where runs give only forces or Berry phases, impose symmetry and sum rules, find the modes, and apply Gonze and Lee's formulas."}, "notes": ["Our DFT code calculated the response to a field and the vibrations at Γ by perturbation theory in B3LYP, for the relaxed crystal, in its magnetic order and averaged over that order's domains. The force constants come from a coarser k-mesh than usual, on which soft polar vibrations come out too soft."], "caution": "Some of these results are doubtful; see the notes after them.", "structure": {"cell": {"a": 5.735, "c": 7.868}, "sites": [["Rb", "1a", 0, 0, 0], ["Fe", "1b", 0, 0, 0.5], ["Mo", "2d", "1/3", "2/3", 0.2792], ["O", "2d", "1/3", "2/3", 0.0607], ["O", "6i", 0.163, 0.837, 0.3491]], "relaxed_in": "B3LYP", "starting_structure": "a calculated one from the Materials Project"}, "values": {"electronic_permittivity": null, "static_permittivity": null, "refractive_index": null, "birefringence": null, "lowest_optical_vibration_at_Γ_in_cm⁻¹": null, "highest_vibration_at_Γ_without_the_longitudinal_shift_in_cm⁻¹": null, "highest_vibration_at_Γ_with_the_longitudinal_shift_in_cm⁻¹": null}, "notes_on_the_results": {"notes": ["This tool's values are printed only as calculated, and are too unsure to count as results. It has a soft vibration that may be polar, which may need a finer k-mesh than is used for a cell of this size.", "Electronic permittivity ε∞, with the ions held: 3.35 in the plane of a and b and 2.90 along c, with a mean of 3.20. Well below the gap and above the vibrations, the mean gives a refractive index of 1.789, and the birefringence is 0.128, with the lower index for a field along c.", "Born charges in e, as means over directions: Rb +1.27, Fe +5.32 (principal values +4.07, +5.94 and +5.94), Mo +4.42 (principal values +3.78, +4.74 and +4.74), O1 −1.34 (principal values −2.75, −0.64 and −0.64), O2 −2.13 (principal values −4.75, −0.84 and −0.79).", "Static permittivity, with the ions free and the cell held: 12.1 in the plane of a and b and 6.60 along c, with a mean of 10.3. Of the 7.09 that the ions add to the mean, 3.59 comes from the vibration at 211 cm⁻¹ (kinetic energy 78% Fe and 18% O), 0.92 from that at 782 cm⁻¹ (78% O and 21% Mo) and 0.75 from that at 47 cm⁻¹ (81% Rb). The polar vibrations' mean frequency, weighted by what each adds and taken over inverse squares, is 112 cm⁻¹.", "Optical vibrations at Γ, without the longitudinal shift, run from 30 to 984 cm⁻¹, and number 33. The lowest one's kinetic energy is 78% O and 22% Mo, and the highest one's 100% O. With the field that a long polar wave brings, the polar vibrations reach 977 cm⁻¹ at most, so the highest frequency is still the 984 of one that isn't polar."], "on_the_method": {"caveats": ["This tool's values are printed only as calculated, and are too unsure to count as results. It has a soft vibration that may be polar, which may need a finer k-mesh than is used for a cell of this size."]}}, "run_times": {"this_calculation": ["Our DFT code, B3LYP DFPT Γ-point phonons with their ground state (24 atoms, 12 k-points, spin-polarised): 89 min on 32 vCPUs (Intel Xeon).", "Our DFT code, B3LYP single point (24 atoms, 12 k-points, spin-polarised): 27 s on 16 vCPUs (AMD EPYC).", "Our DFT code, B3LYP DFPT permittivity and Born charges with their ground state (24 atoms, 12 k-points, spin-polarised): 11 min on 32 vCPUs (AMD EPYC).", "Together these used 53 vCPU-hours."]}}